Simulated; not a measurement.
{"formula": "MgAl2O4", "space_group": "Fd-3m", "property": "point defect", "of": {"defect": "Li on Mg's site"}, "method": {"name": "r²SCAN supercell at one k-point, searched from several starting structures in PBEsol, corrected for its size, and set against HSE06's band edges, with the energies of the states that are stable or nearly so from a larger supercell of 182 atoms", "program": "VASP 6.6.1, with our DFT code for the band edges and the permittivity, and pydefect 0.10.1 for the correction", "known_error": "Twenty-four acceptors' levels were 0.26 eV from measured ones on average, and mostly too deep, and localised holes were up to 0.8 eV too deep; formation energies were 0.5 eV off for Schottky and Frenkel pairs, nearly all in halides, and a like calculation of neutral oxygen vacancies was 0.8 eV off; those tests had no larger supercell, with which 21 acceptors' error fell from 0.22 to 0.16 eV."}, "notes": ["Charges from +1 to −1 were calculated, in a supercell of 84 atoms whose images lie 9.9 Å apart. There, at one mean-value k-point, away from Γ, VASP relaxed nine defect structures with PBEsol, and then, with r²SCAN, the best at each charge that the defect held. A relaxation stops, often at its first step in the second functional, once it is predicted to gain under 4 meV more in the first or 8 meV in the second, and that gain is counted. One that runs out of steps may have up to 50 meV left. The size correction (after Kumagai and Oba) uses a static permittivity of 7.9.", "The remaining notes are on the crystal's structure and ground state.", "The gap in r²SCAN is typically 20 to 30% too narrow, by our tests."], "caution": "Some of these results are doubtful; see the notes after them.", "structure": {"origin_choice": 2, "cell": {"a": 8.085}, "sites": [["Mg", "8a", 0.125, 0.125, 0.125], ["Al", "16d", 0.5, 0.5, 0.5], ["O", "32e", 0.2636, 0.2636, 0.2636]], "relaxed_in": "r²SCAN", "starting_structure": "a measured one from the Crystallography Open Database"}, "values": {"host_band_gap_eV": 7.18, "stable_charges": [0, -1], "further_charges_may_be_stable": true, "transition_levels": [{"charges": "0/-1", "above_valence_band_eV": 1.87, "below_conduction_band_eV": 5.3, "kind": "hole localised at the defect"}], "formation_energy_with_fermi_level_at_valence_band_top_eV": {"0": 1.69, "-1": 3.56}, "formation_energy_with_fermi_level_in_mid_gap_eV": -0.03, "growth_for_these_energies": {"favours_the_defect": "most", "chemical_potentials_from_elements_at_0_K_eV": {"Li": -2.97, "Mg": -4.97}, "in_equilibrium_with": ["O₂ gas at 1000 K and 1 bar", "solid LiAl₅O₈ from the Materials Project", "solid LiAlO₂ from the Materials Project"]}, "unpaired_electrons": {"0": 1, "-1": 0}, "capture_of_a_carrier": {"charge_before": 0, "captures": "electron", "zero_phonon_line_eV": 5.31, "relaxation_energy_eV": 1.49, "mean_phonon_energy_meV": 77, "huang_rhys_factor": 19.4, "classical_barrier_to_nonradiative_capture_eV": 2.45, "emission_peak_if_radiative_eV": 3.82, "emission_width_at_300_K_eV": 0.84}}, "ground_state": {"method": "r²SCAN", "program": "our DFT code", "energy_above_hull_meV_per_atom": 0, "magnetic_order": "none"}, "notes_on_the_results": {"notes": ["Aligned by the mean electrostatic potential, HSE06's valence-band top lies 0.86 eV below r²SCAN's, and its conduction-band bottom 0.11 eV above r²SCAN's, whose gap is 6.20 eV with the supercell's settings. Unless it is said below, a deep level stays put while those edges move, so its depth changes by that edge's shift.", "With r²SCAN, VASP also relaxed the states that are stable or nearly so in a larger supercell, of 182 atoms whose images lie 12.8 Å apart, and corrected them likewise. That changed their energies by 0.00 eV at 0 with the hole trapped and 0.00 eV at −1. The results include those changes, while the structures, the relaxation that follows a capture and any other state's energy are the first cell's. Counting from the valence-band top, the first cell alone gave (0/−1) at 1.87 eV.", "At the level (0/−1) the hole is localised on a single O (one with 3 Al and 1 Li neighbours). Its energy is taken from the orbital that it empties, in the distorted cell with that orbital filled, since r²SCAN would spread it out, and moves with the valence-band top from r²SCAN to HSE06. It isn't known whether the defect can turn positive, since no starting structure put a second hole into the first one's distortion.", "At a charge of −1, it has 4 O at 1.95 Å, where Mg had 4 O at 1.94 Å. At a charge of 0 the defect has the localised hole. 74% of its orbital is on one O, with 13% in all on two more O nearby. The first O's 3 bonds to Al, of 1.89 Å, lengthen by 0.07 Å, and its bond to Li, of 1.94 Å, lengthens by 0.38 Å.", "At a charge of 0 the defect can capture an electron from the conduction-band bottom, which frees 5.31 eV. The atoms then move, by 1.4 amu^½ Å in mass-weighted distance, and give 1.49 eV to phonons, so the emission peaks at 3.82 eV. Of that relaxation, 0.46 eV is the correction for the cell's size, mostly for the ions' polarisation beyond it. The motion and its forces are only those within the cell. By the forces that set off that motion, the phonons' mean energy is 77 meV, and so the Huang–Rhys factor is 19. That makes the band 0.79 eV wide at half its height in the cold, and 0.84 eV at 300 K. The two states' parabolas cross 2.5 eV up, which is the classical barrier to capture without light. Any error in HSE06's gap passes into these energies. Stiff modes rule the phonons' mean energy, so the Huang–Rhys factor is a lower bound. In our tests in GaN, this method's emission peaks were 0.15 to 0.9 eV too low.", "By this method a hole also traps itself in the perfect crystal, by 0.67 eV, so no more than the rest of its depth binds it to the defect.", "With the Fermi level at the valence-band top, the formation energy is 2.71 eV at a charge of +1. By these runs that charge is never stable, and in a larger cell the defect may not keep it.", "O₂ is taken as no richer than at 1000 K and 1 bar, and all else is at 0 K. With the Fermi level less than 3.62 eV below the conduction-band bottom its energy is below zero, so it would form until it had pushed the Fermi level back.", "Only the nearest neighbours are listed, so longer bonds may be left out. HSE06 often makes so wide a gap too narrow, by a few tenths of an eV or, in the widest, by over 2 eV, so levels may lie further from one edge or both than is given, and one just inside the true gap may be missed. The edges' error also passes into the formation energies of charged states, and of those with a shallow or localised carrier."]}, "run_times": {"this_property": ["Our DFT code, r²SCAN single point (14 atoms, 4×4×4 k-mesh): 5 s on 4 vCPUs (AMD EPYC).", "Our DFT code, HSE06 single point with band energies (14 atoms, 4×4×4 k-mesh, bands at 1 k-point): 14 s on 16 vCPUs (AMD EPYC).", "Our DFT code, r²SCAN single point with band energies (14 atoms, 5×5×5 k-mesh, bands at 4 k-points): 4 s on 4 vCPUs (AMD EPYC).", "Our DFT code, r²SCAN DFPT Γ-point phonons, permittivity and Born charges with their ground state (14 atoms, 4×4×4 k-mesh, 4×4×4 k-mesh for the density and further k-points of its own for the field's response): 30 s on 4 vCPUs (AMD EPYC).", "pydefect, finite-size charge corrections, 12 runs: 2 to 5 s each on 4 vCPUs (AMD EPYC), summing to 37 s.", "Its runs, timed or not, include those on the perfect crystal, and any on an element, but not those behind its hull of competing phases."]}}